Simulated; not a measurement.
{"material": "A free film of rock salt (Fm-3m) MgO with (110) faces, 10 layers of cations thick, in a 2×2 cell, at its crystal's own lattice, with 3 × (H2O taken up) on each face of the cell", "series": ["A free film of rock salt (Fm-3m) MgO with (110) faces, 10 layers of cations thick, in a 2×2 cell, at its crystal's own lattice, with n × (H2O taken up) on each face of the cell. What changes is the number n.", "A free film of rock salt (Fm-3m) MgO with (110) faces, 10 layers of cations thick, in a 2×2 cell, at its crystal's own lattice, with both faces ended alike. What changes is the ending.", "A free film of a compound in the phase rock salt (Fm-3m) with (110) faces, 10 layers of cations thick, in a 2×2 cell, at its crystal's own lattice, with 3 × (H2O taken up) on each face of the cell. What changes is the compound."], "method": "Plane-wave PAW DFT in VASP 6.6.1, with static nuclei and a 600 eV cutoff, on a neutral periodic film of Mg40O46H12 with 14 Å of vacuum and a dipole correction. It was cut from the crystal's r²SCAN+rVV10 structure (indexed on a cell of 4.187, 4.187 and 4.187 Å at 90.0°, 90.0° and 90.0°), with a face of 5.921 × 8.374 Å at 90.0°. Energies are on a 3×1 k-mesh that is shifted off Γ. Levels are on a 3×2 one with Γ, which can miss a band's edge, and so are HSE06's energies, as differences from r²SCAN+rVV10's. One-shot HSE06 is HSE06's energy and levels on r²SCAN+rVV10's orbitals, without self-consistency. There is no vibrational energy, substrate or electrode. The learned potential PET-MAD, with an electrostatic term of ours, relaxed 633 arrangements of a face on 1 cut of the crystal, with the inside held, and then 48 whole films. It also relaxed 3 starts made from the forms that like films take at another thickness or strain, in a smaller cell or in a like compound. With steps from PET-MAD, r²SCAN+rVV10 relaxed 3 structures, and this is the lowest that keeps the phase. The others ended +0.03 and +0.04 eV from it. No larger cell was searched, and no other phase unless this film or a like one fell into it. Its cations were cut only as they can be in the face's smallest cell. Every atom was free, with no symmetry. The other functionals' values are single points on that structure and on its crystal's. By our own marks, a film keeps its phase if at most a twentieth of its middle layers' bonds break, as few are new, and as vectors they lie within 0.35 Å of the crystal's on average. A bond that moves by over 1.2 Å counts as broken.", "known_errors": ["r²SCAN+rVV10's adsorption energies of water, with no vibrations, against 10 heats measured on oxides' powders: 39% off on average (our mark is 25%), and 10 are too large in size; the changes between them are 59% off (mark 50%), and 26 of 33 go the right way. This missed our marks.", "r²SCAN+rVV10's adsorption energies of water and ammonia, with no vibrations, against 6 from thermal desorption off single faces of TiO2 and MgO: 24% off on average (our mark is 25%), and 5 are too large in size; the changes between them are 40% off (mark 50%), and 6 of 6 go the right way. This met our marks.", "r²SCAN+rVV10's surface energies with water, against 7 measured on powders: 62% off on average (our mark is 25%), and 0 are too large in size; the changes between them are 92% off (mark 50%), and 13 of 17 go the right way. This missed our marks.", "The crystals' ionisation energies in HSE06, one-shot or self-consistent, against 9 from photoemission on oxides and GaN: 7% off on average (our mark is 10%), and 3 are too large in size; the changes between them are 71% off (mark 50%), and 24 of 27 go the right way. This missed our marks.", "A search with twice the effort, from another seed, found a lower form, by over 0.02 J/m², in 3 of 34 films with an ending or moved ions that keep their phase. The largest gain was 0.09 J/m², or 8% of their mean surface energy.", "The records give the forms so found, but a film with no such start may have missed as much.", "With hydrogen on the faces, the levels depend on which of several nearly tied arrangements is lowest. In 33 of our first 94 watered films with several forms, those within 0.1 eV of each other differed by over 0.5 eV in the vacuum's step, and by up to 1.9 eV, or 30% of an ionisation energy.", "In PBEsol, Quantum ESPRESSO's energies for each area differ from VASP's by 1.1% on average, in 82 of our bare films.", "On average over the 12 of our bare MgO films that had both, one-shot HSE06 differs from self-consistent HSE06 by 0.3% in the energy for each area, +0.18 eV (+3.1%) in the ionisation energy and +0.05 eV (+1.3%) in the gap."], "thickness_at_the_crystal's_density_nm": 1.48, "r²SCAN+rVV10_phase": "Of the 144 bonds that its middle has as cut, it has broken 0, and it has made 0 new. As vectors they lie 0.02 Å from the crystal's. The coordination there is 6.0. So it keeps its phase.", "energies": {"about": "The film's energy over that of its crystal and the gases, for the area of its two faces, so it's their mean. The cell takes up 6 H2O, as free molecules at 0 K.", "surface_energy_J_per_m2": {"r²SCAN+rVV10": 0.301, "r²SCAN": 0.229, "PBEsol": 0.249, "LDA": 0.066, "one-shot HSE06": 0.276, "spread_as_percent_of_the_main_value": 78}, "the_compound's_usual_phase": "rock salt (Fm-3m)", "the_film's_energy_over_that_phase's_crystal_and_the_gases_meV_per_cation": {"r²SCAN+rVV10": 46.6, "r²SCAN": 35.5, "PBEsol": 38.6, "LDA": 10.2, "one-shot HSE06": 42.7}, "coverage": "6.05 × (H2O taken up) per nm²", "energy_of_the_change_from_the_bare_film_eV": {"for": "each (H2O taken up)", "r²SCAN+rVV10": -2.478, "r²SCAN": -2.361, "PBEsol": -2.182, "LDA": -2.563, "one-shot HSE06": -2.201, "methods_agree_on_the_sign": "yes"}}, "r²SCAN+rVV10_stress": {"about": "The film's stress beyond its crystal's, as the mean of its two faces. It's positive where a face would shrink, and x is along the cell's first axis.", "surface_stress_N_per_m": {"xx": -2.8, "yy": -0.95, "xy": -0.04}}, "levels_eV": {"the_top's_vacuum_over_the_bottom's": {"r²SCAN+rVV10": -0.14, "r²SCAN": -0.14, "PBEsol": -0.14, "LDA": -0.14}, "about_the_edges": "Against the vacuum beside each face. The film's own edges are its last filled and first empty levels, wherever in the film they lie. The crystal's edges are those of the bulk, placed by the mean potential at the middle layers' cations, so they leave out surface states and confinement.", "the_film's_own_edges": {"r²SCAN+rVV10": {"top": {"ionisation_energy": 5.37, "electron_affinity": 1.18}, "bottom": {"ionisation_energy": 5.51, "electron_affinity": 1.33}, "gap": 4.19}, "one-shot HSE06": {"top": {"ionisation_energy": 6.22, "electron_affinity": 1.06}, "bottom": {"ionisation_energy": 6.36, "electron_affinity": 1.2}, "gap": 5.16}}, "the_crystal's_edges": {"r²SCAN+rVV10": {"top": {"ionisation_energy": 5.68, "electron_affinity": -0.07}, "bottom": {"ionisation_energy": 5.82, "electron_affinity": 0.08}, "gap": 5.75}, "one-shot HSE06": {"top": {"ionisation_energy": 6.46, "electron_affinity": -0.14}, "bottom": {"ionisation_energy": 6.6, "electron_affinity": 0.0}, "gap": 6.6}}, "change_in_the_crystal's_ionisation_energy_from_the_bare_film_as_the_faces'_mean": {"r²SCAN+rVV10": -0.06, "one-shot HSE06": -0.06, "methods_agree_on_the_sign": "yes"}}, "r²SCAN+rVV10_structure": {"about": "Coordinations are Hoppe's effective ones, with their weighted bond lengths. An anion's charge is Bader's, with its hydrogens'. A face's anions are those down to 1.2 Å under its outer layer of cations.", "space_group_within_0.05_A": "P1", "its_cut_leaves_two_like_faces": true, "the_crystal": {"coordination": 6.0, "bond_A": 2.093, "bader_charge_e": 1.67, "anions": ["4 O on 6 cations at 2.09 Å, -1.67 e"]}, "layers_of_cations_from_the_top": {"coordination": [4.9, 5.9, 6.0, 6.0, 6.0, 6.0, 6.0, 6.0, 5.9, 5.0], "bond_A": [2.03, 2.07, 2.095, 2.093, 2.094, 2.094, 2.093, 2.095, 2.07, 2.034], "bader_charge_e": [1.67, 1.67, 1.67, 1.67, 1.67, 1.67, 1.67, 1.67, 1.67, 1.67]}, "spacings_between_them_A": [1.524, 1.465, 1.489, 1.476, 1.484, 1.477, 1.487, 1.469, 1.513], "their_changes_from_the_crystal's_percent": [3.0, -1.0, 0.6, -0.3, 0.2, -0.2, 0.5, -0.8, 2.2], "each_face's_anions_and_any_foreign_ones_inside": {"top": ["1 O on 4 cations at 1.95 Å, -1.62 e", "3 OH on 2 cations at 1.98 Å, -0.83 e", "1 OH on 3 cations at 2.04 Å, -0.86 e", "2 OH on 4 cations at 2.09 Å, -0.86 e"], "bottom": ["1 O on 4 cations at 1.95 Å, -1.62 e", "3 OH on 2 cations at 1.99 Å, -0.83 e", "1 OH on 3 cations at 2.04 Å, -0.86 e", "2 OH on 4 cations at 2.09 Å, -0.87 e"]}, "cell_A": [[5.921, 0.0, 0.0], [0.0, 8.374, 0.0], [0.0, 0.0, 31.9]], "fractional_positions": {"H": "0.2769 0.4771 0.7799; 0.7721 0.5048 0.7787; 0.2720 0.9361 0.7744; 0.4408 0.2443 0.7346; 0.9406 0.2785 0.7327; 0.4110 0.7354 0.7317; 0.3373 0.4796 0.2664; 0.8112 0.0217 0.2663; 0.1855 0.0008 0.2648; 0.0146 0.6747 0.2285; 0.9928 0.2441 0.2207; 0.4721 0.2258 0.2201", "O": "0.2809 0.5203 0.7522; 0.2762 0.0114 0.7518; 0.7767 0.4593 0.7512; 0.9934 0.2314 0.7066; 0.4976 0.7544 0.7063; 0.4946 0.2434 0.7059; 0.0024 0.7609 0.7035; 0.7467 0.0012 0.6633; 0.2524 0.5002 0.6630; 0.7516 0.4994 0.6627; 0.2514 0.0037 0.6602; 0.5005 0.2513 0.6161; 0.5012 0.7512 0.6159; 0.9992 0.2507 0.6158; 0.9999 0.7509 0.6142; 0.2505 0.5005 0.5695; 0.7499 0.5005 0.5695; 0.7499 0.0015 0.5693; 0.2503 0.0013 0.5689; 0.0002 0.2509 0.5228; 0.5002 0.2509 0.5228; 0.5003 0.7509 0.5228; 0.0002 0.7510 0.5226; 0.7502 0.5008 0.4768; 0.2505 0.5008 0.4764; 0.7501 0.0011 0.4763; 0.2506 0.0010 0.4762; 0.0007 0.7514 0.4303; 0.5004 0.7513 0.4298; 0.0005 0.2506 0.4298; 0.5001 0.2506 0.4298; 0.7501 0.5008 0.3850; 0.7493 0.0008 0.3834; 0.2514 0.5011 0.3832; 0.2509 0.0013 0.3831; 0.0042 0.7504 0.3392; 0.0000 0.2502 0.3367; 0.4979 0.2492 0.3360; 0.4996 0.7546 0.3357; 0.7505 0.5101 0.2957; 0.2453 0.9931 0.2931; 0.7498 0.9826 0.2927; 0.2608 0.5058 0.2926; 0.9850 0.2047 0.2488; 0.0192 0.7629 0.2476; 0.4747 0.2783 0.2467", "Mg": "0.0199 0.5337 0.7139; 0.5235 0.4965 0.7109; 0.0267 0.9892 0.7084; 0.4907 0.9975 0.7048; 0.7571 0.7501 0.6625; 0.7522 0.2511 0.6619; 0.2438 0.2554 0.6619; 0.2449 0.7488 0.6606; 0.9994 0.5012 0.6165; 0.5010 0.5012 0.6164; 0.9996 0.0004 0.6154; 0.4997 0.0013 0.6150; 0.2503 0.2513 0.5693; 0.7499 0.2517 0.5692; 0.7502 0.7502 0.5692; 0.2502 0.7505 0.5689; 0.0001 0.5008 0.5231; 0.5004 0.5006 0.5231; 0.0003 0.0010 0.5227; 0.5002 0.0012 0.5226; 0.2501 0.7509 0.4765; 0.7507 0.7507 0.4765; 0.2502 0.2508 0.4763; 0.7504 0.2510 0.4762; 0.5006 0.5001 0.4302; 0.0004 0.5005 0.4302; 0.0006 0.0015 0.4301; 0.5001 0.0016 0.4297; 0.2512 0.7512 0.3842; 0.7508 0.7505 0.3839; 0.2511 0.2513 0.3830; 0.7492 0.2512 0.3827; 0.9956 0.0031 0.3384; 0.5081 0.5018 0.3378; 0.9955 0.4975 0.3374; 0.5034 0.0033 0.3360; 0.2386 0.7482 0.2939; 0.7745 0.7388 0.2914; 0.2383 0.2472 0.2893; 0.7363 0.2824 0.2851"}}, "run_times": ["a search of the faces with the learned potential PET-MAD, 5 runs (20 to 98 atoms): 69 to 1,042 s each on 16 vCPUs (AMD EPYC).", "relaxations with the learned potential PET-MAD, 3 runs (98 atoms): 43 to 94 s each on 8 vCPUs (AMD EPYC, Intel Xeon).", "a film's PBEsol single point in Quantum ESPRESSO (20 atoms): 116 s on 16 vCPUs (AMD EPYC).", "a crystal's PBEsol single point in Quantum ESPRESSO (2 atoms): 17 s on 8 vCPUs (AMD EPYC)."]}